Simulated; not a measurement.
{"material": "amorphous SiO₂/largely crystalline HfO₂ with an oxide layer of 50% C and 50% Dy", "family": "dipole layers between amorphous silica and largely crystalline hafnia", "design": {"dopant": "Dy", "codopant": "C", "share": 50}, "added_cations_1e14_per_cm2": {"C": 3.63, "Dy": 3.63}, "method": "Learned potentials made this structure. NEP89 quenched the two films, and PET-MAD relaxed them, and then, with every mass set to 25 u, melted the middle of the stack at 5000 K, held it at 3200 K for 4.5 ps, cooled it to 1400 K in 9 ps and then to 100 K, and relaxed it. r²SCAN in our DFT code at 500 eV (PAW, Γ point, dipole correction) then relaxed it for up to 12 steps, towards 0.12 eV/Å. Atoms tagged 0 stayed where the potentials put them, and those tagged 2 moved as one body. The undoped stacks' and crystalline oxides' values were calculated beforehand in our DFT code, with the same PAW files. A threshold shift is the vacuum step of a blank, which is the same stack with a layer of HfO₂, less this stack's. The learned potential is poor for open 4f shells, so it melted Y in place of Dy, and only the DFT relaxation tells the two apart. There Dy is trivalent, with its 4f electrons held in the core, so their levels are left out of the gap. In trials with C alone, no chain of bonds joined the silica to the hafnia in 12 of 16 cells. The shift of such a cell is that of two separate faces with the oxide between them, and not of a bonded gate stack. About half of the carbon was free CO₂.", "check_against_measurements": "This method missed its check: for six elements, differences between mean shifts were 0.32 V off, where 0.25 was allowed and predicting no change gives 0.44. That supports a large change's direction, and not its size. The other quantities are unchecked. No measured shift was compared for C. Measured with Dy alone, in other stacks: about −0.25 V from a 1 nm cap, of which an unknown share reached the interface (Van Elshocht et al., Journal of Vacuum Science and Technology B 27, 209, 2009).", "limits": "There is no silicon channel, gate metal or fixed charge, and the layer was put at the interface by hand. The potentials have no explicit long-range electrostatics. PET-MAD's energies favour large dipoles more than r²SCAN's do, so it probably exaggerates differences between layers. The slab's free faces can set its gap. The melt's height is fixed by an assumed volume for each oxide, which the added thickness mostly repeats.", "note": "This is one small glass. Its step scatters from glass to glass by 0.6 to 1.2 V, depending on the layer, so only the mean of many is a prediction. A state's shares are as our DFT code divides it among the atoms, and another division would give other shares.", "caution": "Some of these results are doubtful; see the notes after them.", "zero_of_the_shifts": "The blank only adds HfO₂ to HfO₂, which should shift nothing, yet its vacuum step lies 0.26 ± 0.05 V from that of the stack with no layer, for an unknown cause. So the zero of these shifts is unsure by about that much, and those from the blank were mostly more negative than the measured ones.", "threshold_shift_of_all_cells_V": {"mean": -0.302, "standard_error": 0.087, "cells": 124, "mean_from_the_stack_with_no_layer": -0.033}, "r2SCAN": {"vacuum_step_hafnia_less_silica_eV": -1.478, "slab_gap_eV": 4.243, "highest_filled_state_shares": {"Si": 0.02, "O": 0.96, "Hf": 0.01, "C": 0.0, "Dy": 0.02}, "lowest_empty_state_shares": {"Si": 0.0, "O": 0.39, "Hf": 0.61, "C": 0.0, "Dy": 0.0}, "threshold_shift_V": -0.301, "largest_force_left_eV_per_angstrom": 0.682, "dopants": {"C": {"effective_coordination_number": 2.18, "oxygen_bond_angstrom": 1.192, "share_of_its_oxygens_on_Si": 0.22, "share_of_its_oxygens_on_Hf": 0.11}, "Dy": {"effective_coordination_number": 5.62, "oxygen_bond_angstrom": 2.264, "share_of_its_oxygens_on_Si": 0.29, "share_of_its_oxygens_on_Hf": 0.81}}, "Si_O_Si_bridges": 44, "oxygens_on_one_Si": 8, "O_O_bonds": 0}, "structure_from_the_learned_potentials": {"cell_angstrom": [10.5, 10.5, 30.0], "elements": "Si O O Si O O O O O O O O O O Si O O O O Si O Si O Si O O O Si O O Si O Si Si O O O O O Si O O Si Si Si Si Si O O O O O O Si Si O O O Si Si Si Si O O O O O O Si Si O O O O O Hf O O Hf Hf O O O Hf Hf O Hf O Hf O O Hf O O O O O O O O O O Hf Hf O Hf O Hf Hf Hf O O Hf O O O O O O O O Hf O O O O O O Hf O O Hf O Hf Hf O Hf O Hf Hf Hf O O O O O C Dy Dy O O Dy O C O O Dy O O O O O O O C C", "tags": "0110000011001011011111110101001001100110111010111110011011000011000001101222211212122212221112222212212111211111211122111211212112221111222121221111111111111111111111", "positions_angstrom": [[5.218, 5.362, 8.137], [0.802, 6.0, 12.037], [8.36, 3.834, 9.524], [4.324, 3.213, 6.248], [1.137, 1.319, 6.064], [6.629, 0.207, 6.266], [0.399, 10.289, 8.218], [4.559, 6.758, 7.578], [2.011, 2.884, 10.673], [7.757, 3.351, 16.703], [2.836, 3.386, 5.606], [2.194, 7.564, 6.794], [0.871, 8.091, 10.031], [7.838, 1.337, 8.384], [1.02, 2.999, 9.395], [9.377, 6.335, 10.188], [4.456, 1.588, 6.377], [9.103, 9.359, 9.987], [8.17, 6.53, 13.529], [7.648, 1.176, 12.571], [5.113, 5.5, 9.723], [4.113, 10.127, 9.492], [3.315, 1.022, 9.744], [4.663, 0.083, 12.375], [0.028, 6.51, 5.646], [3.795, 9.046, 16.649], [10.154, 7.907, 7.799], [0.123, 7.04, 11.059], [5.563, 3.87, 5.372], [4.366, 4.037, 7.671], [7.694, 3.384, 14.979], [4.326, 9.26, 6.426], [7.028, 4.199, 6.074], [9.478, 5.003, 9.272], [6.544, 5.339, 11.773], [3.38, 8.829, 8.79], [7.637, 2.713, 6.282], [7.333, 8.034, 11.543], [4.652, 3.284, 10.955], [1.472, 2.885, 6.343], [4.008, 5.46, 12.299], [6.243, 4.012, 14.744], [8.655, 8.978, 11.538], [0.607, 7.782, 6.476], [4.188, 6.532, 13.53], [0.201, 0.11, 6.597], [6.965, 6.752, 12.534], [3.604, 1.315, 12.269], [7.972, 2.127, 13.877], [6.102, 0.68, 12.733], [9.894, 8.086, 12.134], [1.792, 2.91, 7.934], [9.182, 0.542, 6.285], [5.082, 4.856, 11.217], [8.556, 2.203, 9.622], [9.522, 5.233, 7.695], [7.92, 1.83, 11.085], [10.195, 2.025, 9.527], [10.381, 8.952, 9.031], [7.81, 1.194, 6.782], [5.103, 0.162, 6.818], [3.623, 8.076, 7.365], [0.47, 4.489, 9.591], [8.518, 10.291, 12.493], [5.194, 0.178, 8.426], [0.514, 9.245, 5.762], [6.644, 5.122, 7.369], [0.252, 3.848, 5.87], [9.777, 5.136, 6.108], [3.433, 2.182, 10.898], [3.981, 6.084, 15.051], [8.309, 4.967, 5.386], [0.09, 4.372, 20.927], [5.432, 8.318, 22.803], [5.433, 5.598, 22.619], [1.935, 6.853, 24.2], [1.934, 5.599, 22.619], [9.132, 1.86, 19.284], [8.937, 5.8, 20.448], [5.43, 1.598, 24.192], [7.135, 9.629, 20.979], [3.68, 0.304, 24.557], [3.724, 9.563, 20.93], [7.181, 9.435, 23.089], [0.182, 4.19, 23.106], [1.929, 3.073, 22.81], [3.749, 8.326, 19.207], [7.178, 2.745, 24.626], [8.928, 1.598, 24.195], [8.931, 3.076, 22.814], [9.413, 6.826, 18.572], [1.782, 5.362, 17.214], [1.87, 4.497, 19.117], [7.181, 7.999, 24.622], [1.925, 0.349, 22.605], [8.936, 5.604, 22.625], [8.928, 0.351, 22.606], [1.934, 8.32, 22.802], [8.954, 9.416, 18.95], [0.179, 2.744, 24.628], [5.43, 0.347, 22.605], [7.152, 1.628, 20.764], [3.681, 4.188, 23.099], [2.105, 0.368, 20.508], [0.256, 7.034, 20.718], [5.453, 5.729, 20.374], [3.683, 8.001, 24.621], [1.998, 5.849, 20.567], [7.201, 2.99, 19.272], [0.123, 3.229, 19.179], [7.218, 6.854, 20.31], [3.736, 4.459, 20.912], [5.432, 6.851, 24.201], [5.111, 6.904, 18.584], [4.121, 9.62, 13.594], [3.749, 1.539, 20.614], [7.178, 0.303, 24.562], [3.685, 5.556, 24.574], [0.283, 3.958, 17.327], [5.612, 1.794, 18.795], [1.967, 6.971, 18.56], [3.682, 9.436, 23.085], [7.201, 4.375, 20.939], [3.68, 6.97, 20.696], [7.182, 5.556, 24.579], [1.527, 1.837, 19.294], [8.932, 8.322, 22.811], [0.168, 9.87, 20.876], [8.732, 0.248, 20.496], [5.432, 3.072, 22.807], [0.19, 5.557, 24.582], [1.928, 1.598, 24.193], [8.776, 4.422, 18.915], [5.479, 0.44, 20.389], [9.013, 5.154, 16.89], [1.951, 9.415, 14.16], [0.183, 9.438, 23.087], [0.177, 0.303, 24.562], [8.934, 6.854, 24.207], [0.192, 8.36, 19.177], [7.181, 4.19, 23.104], [6.037, 9.271, 16.108], [3.679, 2.745, 24.622], [0.186, 8.001, 24.621], [9.013, 4.39, 14.895], [5.658, 4.371, 18.864], [0.274, 10.098, 16.363], [10.151, 6.077, 13.86], [5.447, 5.115, 16.421], [4.681, 9.74, 10.973], [1.949, 3.089, 14.526], [3.742, 3.1, 19.051], [3.01, 7.7, 13.222], [2.686, 2.348, 15.026], [3.428, 4.306, 17.065], [0.259, 6.132, 16.017], [7.19, 7.95, 18.428], [5.635, 7.229, 13.345], [0.261, 0.668, 15.952], [1.983, 9.477, 19.021], [5.386, 9.488, 18.923], [7.36, 6.304, 16.88], [0.265, 9.019, 16.813], [3.415, 1.616, 15.554], [4.913, 9.19, 16.368], [2.942, 8.935, 13.681]]}, "structure_after_r2SCAN": {"cell_angstrom": [10.5, 10.5, 30.0], "elements": "Si O O Si O O O O O O O O O O Si O O O O Si O Si O Si O O O Si O O Si O Si Si O O O O O Si O O Si Si Si Si Si O O O O O O Si Si O O O Si Si Si Si O O O O O O Si Si O O O O O Hf O O Hf Hf O O O Hf Hf O Hf O Hf O O Hf O O O O O O O O O O Hf Hf O Hf O Hf Hf Hf O O Hf O O O O O O O O Hf O O O O O O Hf O O Hf O Hf Hf O Hf O Hf Hf Hf O O O O O C Dy Dy O O Dy O C O O Dy O O O O O O O C C", "tags": "0110000011001011011111110101001001100110111010111110011011000011000001101222211212122212221112222212212111211111211122111211212112221111222121221111111111111111111111", "positions_angstrom": [[5.218, 5.362, 8.137], [1.062, 5.971, 11.815], [8.394, 3.785, 9.549], [4.324, 3.213, 6.248], [1.137, 1.319, 6.064], [6.629, 0.207, 6.266], [0.399, 10.289, 8.218], [4.559, 6.758, 7.578], [2.001, 2.808, 10.693], [8.428, 2.74, 16.312], [2.836, 3.386, 5.606], [2.194, 7.564, 6.794], [0.929, 8.144, 9.998], [7.838, 1.337, 8.384], [1.039, 2.946, 9.391], [9.454, 6.29, 10.141], [4.456, 1.588, 6.377], [9.036, 9.166, 9.938], [8.284, 6.232, 13.44], [7.756, 0.906, 12.436], [5.133, 5.466, 9.724], [4.126, 10.101, 9.467], [3.244, 0.929, 9.738], [4.768, 0.025, 12.302], [0.028, 6.51, 5.646], [4.609, 8.385, 15.982], [10.154, 7.907, 7.799], [0.249, 6.99, 10.936], [5.563, 3.87, 5.372], [4.366, 4.037, 7.671], [8.189, 2.957, 14.673], [4.326, 9.26, 6.426], [7.028, 4.199, 6.074], [9.507, 4.945, 9.252], [6.543, 5.078, 11.763], [3.38, 8.829, 8.79], [7.637, 2.713, 6.282], [7.28, 7.714, 11.528], [4.65, 3.161, 10.846], [1.472, 2.885, 6.343], [4.01, 5.314, 12.228], [6.74, 3.583, 14.47], [8.602, 8.66, 11.452], [0.607, 7.782, 6.476], [4.19, 6.265, 13.535], [0.201, 0.11, 6.597], [7.006, 6.442, 12.557], [3.667, 1.216, 12.237], [8.4, 1.672, 13.692], [6.174, 0.65, 12.712], [9.904, 7.873, 12.065], [1.792, 2.91, 7.934], [9.182, 0.542, 6.285], [5.084, 4.708, 11.153], [8.594, 2.152, 9.597], [9.522, 5.233, 7.695], [7.991, 1.646, 11.011], [10.223, 1.973, 9.5], [10.381, 8.952, 9.031], [7.81, 1.194, 6.782], [5.103, 0.162, 6.818], [3.623, 8.076, 7.365], [0.493, 4.434, 9.575], [8.434, 9.952, 12.378], [5.194, 0.178, 8.426], [0.514, 9.245, 5.762], [6.644, 5.122, 7.369], [0.252, 3.848, 5.87], [9.777, 5.136, 6.108], [3.416, 2.084, 10.877], [3.889, 5.623, 14.979], [8.309, 4.967, 5.386], [0.878, 3.612, 20.22], [6.188, 7.497, 22.065], [6.189, 4.778, 21.881], [2.691, 6.032, 23.462], [2.69, 4.778, 21.881], [9.898, 1.153, 18.563], [9.693, 5.086, 19.805], [6.186, 0.777, 23.454], [7.918, 8.842, 20.2], [4.436, -0.516, 23.819], [4.454, 8.793, 20.21], [7.937, 8.614, 22.351], [0.938, 3.369, 22.368], [2.685, 2.252, 22.072], [4.465, 7.59, 18.504], [7.935, 1.924, 23.888], [9.685, 0.777, 23.456], [9.688, 2.255, 22.075], [10.116, 6.145, 17.977], [2.537, 4.724, 16.414], [2.604, 3.802, 18.359], [7.937, 7.178, 23.884], [2.681, -0.472, 21.867], [9.692, 4.783, 21.887], [9.685, -0.47, 21.868], [2.69, 7.499, 22.064], [9.743, 8.739, 18.203], [0.936, 1.923, 23.89], [6.186, -0.474, 21.866], [7.909, 0.857, 20.0], [4.438, 3.367, 22.361], [2.86, -0.363, 19.783], [1.025, 6.301, 20.034], [6.185, 4.959, 19.694], [4.439, 7.18, 23.883], [2.735, 5.085, 19.843], [7.942, 2.266, 18.492], [0.892, 2.529, 18.419], [7.936, 6.086, 19.68], [4.476, 3.675, 20.186], [6.189, 6.03, 23.463], [5.823, 6.186, 17.892], [4.319, 9.389, 13.398], [4.506, 0.771, 19.905], [7.935, -0.518, 23.823], [4.441, 4.735, 23.836], [0.977, 3.33, 16.598], [6.343, 1.065, 18.071], [2.692, 6.276, 17.856], [4.439, 8.615, 22.347], [7.909, 3.588, 20.225], [4.416, 6.208, 19.987], [7.939, 4.735, 23.841], [2.29, 1.13, 18.598], [9.689, 7.501, 22.073], [0.931, 9.099, 20.146], [9.497, -0.468, 19.755], [6.188, 2.251, 22.069], [0.946, 4.736, 23.844], [2.685, 0.777, 23.455], [9.564, 3.721, 18.33], [6.232, -0.292, 19.661], [9.713, 4.624, 16.442], [2.074, 9.439, 13.601], [0.94, 8.617, 22.349], [0.933, -0.518, 23.824], [9.691, 6.034, 23.469], [0.966, 7.645, 18.485], [7.938, 3.369, 22.366], [6.839, 8.842, 15.498], [4.436, 1.924, 23.884], [0.943, 7.18, 23.883], [9.454, 3.996, 14.428], [6.373, 3.668, 18.145], [0.816, 9.63, 15.867], [10.343, 5.879, 13.576], [5.982, 4.761, 16.066], [4.809, 9.728, 10.887], [2.466, 2.896, 14.25], [4.458, 2.352, 18.326], [3.11, 7.506, 13.345], [3.022, 1.987, 14.737], [4.167, 3.547, 16.446], [0.824, 5.641, 15.52], [7.93, 7.344, 17.914], [5.721, 6.807, 13.549], [0.63, 0.253, 15.665], [2.74, 8.778, 18.281], [6.11, 8.756, 18.22], [8.052, 5.732, 16.401], [0.976, 8.489, 16.103], [3.561, 1.087, 15.239], [5.723, 8.642, 15.733], [3.094, 8.822, 13.453]]}, "notes_on_the_results": {"known_limit": "Where our DFT code holds a lanthanide's 4f shell in the core, it uses pslibrary's PAW files with an added f projector. That projector was set by agreement with VASP, so a repeat in VASP isn't wholly independent. "}, "run_times": ["melt and quench of 2 cells with the learned potential PET-MAD, 64 runs (166 atoms): 3,417 to 6,874 s each on 4 vCPUs (AMD EPYC, Intel Xeon).", "r²SCAN relaxation in our DFT code, 124 runs (166 atoms): 164 to 922 s each on 16 vCPUs (AMD EPYC, Intel Xeon).", "HSE06 single point in our DFT code, 4 runs (166 atoms): 474 to 797 s each on 16 vCPUs (AMD EPYC, Intel Xeon)."]}